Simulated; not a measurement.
{"material": "amorphous SiO₂", "defect": "C in place of O", "method": "These results are calculated by density functional theory, in the hybrid HSE06 unless a key names another functional. The film is modelled by 6 periodic cells, with no surface, which were chosen from 12 for a low energy, a wide gap and few dangling bonds. First the learned potential PET-MAD-S 1.6 quenched them from the melt at about 80 K/ps, with springs to keep hot anions from pairing. r²SCAN then aged each by keeping whichever of over 100 local disturbances lowered it, and r²SCAN+rVV10 relaxed it to zero stress. Plain r²SCAN then relaxed its atoms once more. Each site is a random O atom of a cell. The film only relaxes about the defect, and isn't melted or annealed with it, so an impurity that was there during growth may be bonded otherwise. Our plane-wave PAW DFT code relaxed each charge at fixed volume and spin, first in r²SCAN (500 eV) from distorted starts and from the neighbouring charges' structures, and then in HSE06 (450 eV) from the best of those, at the k-point (¼, ¼, ¼), with Γ too for the band edges. Spin–orbit coupling and zero-point motion are left out. Charged cells have Kumagai and Oba's correction, and vertical levels that of Gake et al., both in our own code, with the film's dielectric constants from perturbation theory in r²SCAN, at Γ in one to three of its cells.", "known_error": "In our tests, mostly on vacancies, H and main-group guests in oxides and nitrides, a site's thermodynamic level in HSE06 moved by 0.05 eV in VASP at the same structures (root mean square), by 0.2 in a cell four times as large, and by 0.2 with 60% more starts, which moved a mean of six sites by 0.1. Most hardly moved, and a few by 1 eV or more. Those starts moved HSE06's vertical levels by 0.4 eV, and formation energies in both HSE06 and r²SCAN by 0.2, apart from two sites in Si₃N₄. Where we compared them, HSE06's gaps of such cells lay from about 1.5 eV under measured ones (SiO₂ and AlN) to about 1 over (Nb₂O₅), so whether a level near an edge is in a real film's gap isn't settled.", "check_against_measurements": "In HSE06, eleven vertical levels in amorphous oxides were 0.9 eV from measured absorption, photoemission and detrapping energies (root mean square), which misses our bar of 0.6, though an absorption also has the attraction that these leave out. The error in a change was 1.2 eV, against 2.1 for predicting none. HSE06's thermodynamic levels in two silicate glasses failed against redox potentials in melts: under 80% of pairs were in order, and changes were worse than predicting none. A melt compensates each charge and these cells don't, and the errors follow the defect's charge, by about 1 eV for each unit.", "warnings": ["Some of these results are doubtful; see the notes after them."], "definitions": "A level is the Fermi level at which two relaxed charges are equal in energy, whatever barrier lies between them. A vertical level keeps the atoms of its first charge, and has no attraction between electron and hole. Each method's edges are its own highest filled and lowest empty levels of the same cell with nothing added. They can be tail states, and they and the film's own traps can lie on the miscoordinated atoms that a fast quench leaves. U is the level at which a charge gains an electron less that at which it loses one. It is given only at sites where every carrier is on or beside the defect, so its mean needn't be the difference of the mean levels. A carrier counts as spread if under about half of it lies in a sphere of 15 atoms' volume. So small a cell can't hold a shallow, hydrogen-like state. A state with no unpaired electron is spin-restricted. Each method has its own state of each charge, which is the lowest that it found, except that one with a spread carrier has to be 0.7 eV lower to count, and one with a carrier trapped elsewhere 0.5 eV. Charges that weren't tried can be lower, as the film itself can trap further carriers. A bond is any contact within 0.45 Å of the covalent radii's sum that no third atom bridges at over 80°. Formation energies have the Fermi level at the method's own valence edge, and exchange atoms with graphite and O₂ molecules. They leave out what the glass itself gained, where undoing the defect shows a gain. An atom's spin or share is that in its Voronoi cell.", "charges_tried": ["+2", "+1", "0", "−1", "−2"], "site": "6 of 6", "place_angstrom": [8.96, 4.37, 2.26], "bonds_of_the_O_that_was_there_in_r2scan": "Si at 1.61, Si at 1.61 Å", "the_host_cells_atoms_by_number_of_bonds_in_r2scan": {"O": {"2": 72}, "Si": {"4": 36}}, "structure_before_relaxing_made_from_the_r2scan_host": {"lattice_angstrom": [[11.895, -0.315, -0.535], [-0.315, 11.763, -0.245], [-0.535, -0.245, 11.568]], "positions_angstrom": {"O1": [7.01, 2.31, 7.44], "O2": [3.79, 7.68, 5.48], "O3": [6.27, 6.72, 5.61], "O4": [5.13, 6.77, 0.76], "O5": [3.93, 9.84, 2.13], "O6": [6.2, 2.15, 0.77], "O7": [4.77, 0.91, 2.58], "O8": [8.99, 0.63, 6.83], "O9": [10.83, 5.07, 5.82], "O10": [11.4, 1.51, 8.77], "O11": [4.18, 3.23, 3.4], "O12": [0.66, 2.2, 5.0], "O13": [10.05, 10.08, 6.47], "O14": [0.04, 6.63, 8.41], "O15": [2.13, 10.5, 0.28], "O16": [8.41, 5.44, 6.81], "O17": [2.08, 1.24, 6.97], "O18": [3.14, 10.77, 6.29], "O19": [2.69, 3.73, 0.5], "O20": [10.22, 3.77, 8.01], "O21": [8.09, 3.7, -0.16], "O22": [11.34, 9.87, 0.41], "O23": [8.19, 1.07, -0.55], "O24": [7.39, 6.51, 1.95], "O25": [7.14, 1.1, 5.07], "O26": [2.71, 5.65, 10.67], "O27": [1.07, 5.8, 0.58], "O28": [11.13, 7.71, 5.82], "O29": [10.66, 0.18, 4.89], "O30": [2.34, 1.82, 2.39], "O31": [4.39, 5.68, 4.0], "O32": [10.57, 6.44, 10.13], "O33": [2.72, 7.92, 7.86], "O34": [10.15, 0.17, 10.63], "O35": [3.76, 1.35, 0.21], "O36": [8.92, 3.07, 5.81], "O37": [5.31, 3.92, 5.64], "O38": [3.78, 5.61, 7.1], "O39": [5.44, 11.28, 0.52], "O40": [9.53, -0.34, 1.28], "O41": [0.64, 4.11, 9.96], "O42": [2.88, 8.02, 0.55], "O43": [6.59, 4.36, 3.34], "O44": [10.07, 8.13, 8.19], "O45": [5.7, 10.63, 5.77], "O46": [10.46, 4.79, 0.2], "O47": [4.04, 7.93, 10.1], "O48": [5.84, 2.22, 9.77], "O49": [2.49, 10.02, 9.41], "O50": [0.55, 3.34, 7.46], "O51": [8.44, 6.0, 4.28], "O52": [2.68, 3.6, 5.96], "O53": [6.37, 9.0, 1.28], "O54": [4.45, 3.1, 7.88], "O55": [3.46, 1.0, 4.77], "O56": [0.42, 8.62, 10.13], "O57": [10.0, 2.28, 0.91], "O58": [5.52, 7.82, 3.32], "O59": [1.1, 1.72, 0.12], "O60": [11.25, 7.17, 1.14], "O61": [8.12, 10.59, 4.76], "O62": [6.15, 10.86, 3.13], "O63": [8.51, 7.96, 6.07], "O64": [1.36, 9.08, 2.39], "O65": [5.13, 0.51, 7.88], "O66": [4.7, 9.65, 8.07], "O67": [0.16, 11.23, 9.79], "O68": [-0.16, 0.5, 3.05], "O69": [0.94, 11.39, 4.85], "O70": [10.65, 9.41, 2.6], "O71": [1.41, 6.48, 6.14], "Si72": [6.69, 2.12, 11.11], "Si73": [2.58, 0.16, 5.86], "Si74": [11.22, 7.31, 8.96], "Si75": [-0.22, 8.99, 2.05], "Si76": [2.59, 9.38, 1.37], "Si77": [11.45, 6.03, 0.0], "Si78": [4.05, 4.07, 6.67], "Si79": [5.48, 10.26, 1.8], "Si80": [9.93, 8.48, 6.62], "Si81": [5.12, 0.99, 1.01], "Si82": [1.14, 10.05, 10.3], "Si83": [6.65, 11.24, 4.6], "Si84": [9.39, 3.79, 0.82], "Si85": [8.01, 1.81, 6.27], "Si86": [10.57, 10.74, 1.59], "Si87": [7.88, 6.53, 5.71], "Si88": [9.61, 0.86, 0.18], "Si89": [4.62, 10.83, 6.95], "Si90": [1.51, 4.69, 11.2], "Si91": [9.32, 11.23, 5.64], "Si92": [5.01, 7.03, 4.63], "Si93": [6.11, 7.49, 1.82], "Si94": [2.91, 6.91, 6.63], "Si95": [7.85, 5.31, 2.94], "Si96": [2.47, 2.16, 0.8], "Si97": [-0.25, 3.35, 8.85], "Si98": [0.13, 0.71, 4.62], "Si99": [1.46, 2.62, 6.36], "Si100": [9.59, 4.33, 6.61], "Si101": [5.17, 4.27, 4.07], "Si102": [5.61, 2.02, 8.21], "Si103": [-0.3, 0.79, 10.53], "Si104": [3.52, 8.88, 8.88], "Si105": [3.64, 1.73, 3.36], "Si106": [3.45, 6.96, 11.27], "Si107": [-0.07, 6.61, 6.78], "C108": [8.96, 4.37, 2.26]}}, "gap_in_hse06_ev": 7.48, "gap_in_r2scan_ev": 6.37, "levels": [{"charges": "+2/+1", "above_valence_edge_in_hse06_ev": 0.56, "below_conduction_edge_in_hse06_ev": 6.92, "above_valence_edge_in_r2scan_ev": -0.42}, {"charges": "+1/0", "above_valence_edge_in_hse06_ev": 1.41, "below_conduction_edge_in_hse06_ev": 6.07, "above_valence_edge_in_r2scan_ev": 0.49}, {"charges": "0/−1", "above_valence_edge_in_hse06_ev": 5.11, "below_conduction_edge_in_hse06_ev": 2.38, "above_valence_edge_in_r2scan_ev": 4.21}, {"charges": "−1/−2", "above_valence_edge_in_hse06_ev": 7.33, "below_conduction_edge_in_hse06_ev": 0.16, "above_valence_edge_in_r2scan_ev": 6.41}], "vertical_levels": [{"from_charge": "+2", "to_charge": "+1", "above_valence_edge_in_hse06_ev": 2.67, "below_conduction_edge_in_hse06_ev": 4.81}, {"from_charge": "+1", "to_charge": "+2", "above_valence_edge_in_hse06_ev": -1.37, "below_conduction_edge_in_hse06_ev": 8.85, "notes_on_hse06": ["Here it lies within the valence band."]}, {"from_charge": "+1", "to_charge": "0", "above_valence_edge_in_hse06_ev": 4.63, "below_conduction_edge_in_hse06_ev": 2.85}, {"from_charge": "0", "to_charge": "+1", "above_valence_edge_in_hse06_ev": -0.05, "below_conduction_edge_in_hse06_ev": 7.53, "notes_on_hse06": ["Here it lies within the valence band."]}, {"from_charge": "0", "to_charge": "−1", "above_valence_edge_in_hse06_ev": 6.35, "below_conduction_edge_in_hse06_ev": 1.13}, {"from_charge": "−1", "to_charge": "0", "above_valence_edge_in_hse06_ev": 3.85, "below_conduction_edge_in_hse06_ev": 3.64}, {"from_charge": "−1", "to_charge": "−2", "above_valence_edge_in_hse06_ev": 8.37, "below_conduction_edge_in_hse06_ev": -0.89, "notes_on_hse06": ["Here it lies within the conduction band."]}, {"from_charge": "−2", "to_charge": "−1", "above_valence_edge_in_hse06_ev": 6.23, "below_conduction_edge_in_hse06_ev": 1.25}], "u_by_charge_in_hse06_ev": {"+1": 0.85, "0": 3.69, "−1": 2.22}, "states_in_hse06": [{"charge": "+2", "unpaired_electrons": 0, "carriers": "on or beside the defect", "lowest_of_the_charges_tried_at_fermi_levels": "below 0.56 eV", "formation_energy_in_r2scan_ev": 8.01, "correction_included_in_hse06_ev": 1.76, "bonds_of_the_added_C": "O at 1.25, Si at 1.89, Si at 1.95 Å", "new_bonds_between_anions": ["O21–C108 at 1.25 Å"], "other_minima": [{"uncorrected_energy_over_this_in_hse06_ev": 1.44, "unpaired_electrons": 2, "carriers": "some trapped elsewhere in the film"}], "unpaired_electrons_tried_in_either_method": [0, 2], "starts": {"HSE06": 2, "r²SCAN": 12}, "largest_force_ev_per_angstrom": 0.03, "relaxed_positions_of_atoms_that_moved_over_0.15_angstrom": {"O1": [7.09, 2.45, 7.17], "O3": [6.32, 6.6, 5.36], "O6": [5.73, 2.14, 0.27], "O7": [4.73, 1.1, 2.47], "O11": [3.89, 3.32, 3.36], "O13": [9.83, 9.92, 6.67], "O15": [2.01, 10.4, 0.26], "O16": [8.41, 5.28, 6.64], "O18": [3.33, 10.92, 6.35], "O19": [2.65, 3.56, 0.45], "O21": [7.46, 3.86, 0.55], "O22": [11.33, 9.91, 0.58], "O23": [8.24, 1.39, -0.13], "O24": [7.36, 6.66, 1.92], "O25": [7.3, 1.13, 4.9], "O27": [1.2, 5.72, 0.69], "O29": [10.83, 0.03, 5.24], "O30": [2.2, 1.72, 2.39], "O31": [4.23, 5.77, 3.95], "O32": [10.66, 6.27, 10.19], "O34": [9.96, 0.06, 10.54], "O35": [3.44, 1.09, 0.16], "O36": [9.17, 2.96, 5.69], "O43": [6.32, 4.41, 3.15], "O44": [9.92, 7.8, 8.17], "O45": [5.87, 10.79, 5.88], "O46": [10.67, 4.81, 0.55], "O48": [6.43, 2.58, 9.61], "O51": [8.45, 5.69, 4.09], "O54": [4.61, 3.2, 7.9], "O56": [0.27, 8.61, 10.08], "O57": [10.42, 2.05, 0.97], "O59": [0.84, 1.67, 0.18], "O63": [8.58, 7.77, 5.85], "O65": [5.36, 0.64, 8.07], "O66": [4.74, 9.79, 8.2], "O68": [-0.32, 0.46, 3.29], "O70": [10.65, 9.33, 2.74], "Si72": [6.55, 2.18, 11.11], "Si77": [11.66, 6.08, 0.08], "Si80": [9.88, 8.32, 6.63], "Si81": [4.87, 0.92, 0.88], "Si84": [10.02, 3.53, 1.1], "Si85": [8.13, 1.8, 6.15], "Si86": [10.52, 10.67, 1.78], "Si87": [7.91, 6.35, 5.52], "Si88": [9.65, 0.72, 0.24], "Si89": [4.78, 10.97, 7.07], "Si91": [9.29, 11.12, 5.76], "Si95": [7.57, 5.35, 2.8], "Si96": [2.27, 2.03, 0.79], "Si98": [0.17, 0.64, 4.82], "Si101": [4.92, 4.33, 4.0], "Si102": [5.84, 2.18, 8.13], "Si103": [-0.44, 0.73, 10.5], "C108": [8.27, 4.14, 1.45]}}, {"charge": "+1", "unpaired_electrons": 1, "carriers": "on or beside the defect", "lowest_of_the_charges_tried_at_fermi_levels": "above 0.56 eV and below 1.41 eV", "formation_energy_in_r2scan_ev": 7.58, "correction_included_in_hse06_ev": 0.44, "bonds_of_the_added_C": "O at 1.55, Si at 1.76, Si at 1.88 Å", "new_bonds_between_anions": ["O46–C108 at 1.55 Å"], "atoms_with_most_spin": [{"atom": "C108", "spin": 0.82}], "other_minima": [{"uncorrected_energy_over_this_in_hse06_ev": 1.39, "unpaired_electrons": 3, "carriers": "some trapped elsewhere in the film"}], "unpaired_electrons_tried_in_either_method": [1, 3], "starts": {"HSE06": 3, "r²SCAN": 20}, "largest_force_ev_per_angstrom": 0.048, "relaxed_positions_of_atoms_that_moved_over_0.15_angstrom": {"O11": [4.44, 3.21, 3.26], "O12": [0.57, 2.3, 5.08], "O13": [9.97, 10.07, 6.68], "O21": [8.12, 3.59, -0.36], "O22": [11.41, 10.01, 0.52], "O23": [8.19, 1.0, -0.72], "O24": [7.43, 6.69, 1.93], "O26": [2.53, 5.68, 10.83], "O27": [0.84, 5.63, 0.79], "O28": [11.04, 7.71, 5.99], "O29": [10.76, 0.11, 5.09], "O31": [4.54, 5.67, 3.85], "O32": [10.51, 6.39, 10.31], "O34": [10.16, 0.02, 10.42], "O41": [0.48, 4.16, 10.07], "O43": [6.84, 4.46, 3.33], "O44": [10.0, 8.1, 8.39], "O46": [10.12, 5.09, 0.76], "O50": [0.68, 3.42, 7.54], "O51": [8.5, 6.25, 4.32], "O56": [0.37, 8.56, 10.27], "O57": [10.14, 2.19, 0.56], "O60": [11.29, 7.33, 1.31], "O63": [8.41, 7.99, 6.3], "O64": [1.42, 9.2, 2.5], "O68": [-0.35, 0.67, 3.14], "O69": [1.02, 11.51, 4.71], "O70": [10.65, 9.56, 2.68], "Si72": [6.65, 2.01, 10.96], "Si74": [11.17, 7.26, 9.1], "Si75": [-0.16, 9.16, 2.19], "Si77": [11.39, 6.17, 0.23], "Si80": [9.86, 8.48, 6.82], "Si84": [9.33, 3.54, 0.66], "Si88": [9.63, 0.73, -0.06], "Si90": [1.36, 4.67, 11.31], "Si95": [7.98, 5.58, 2.96], "Si101": [5.35, 4.29, 3.98], "C108": [9.31, 4.67, 2.02]}}, {"charge": "0", "unpaired_electrons": 2, "carriers": "on or beside the defect", "lowest_of_the_charges_tried_at_fermi_levels": "above 1.41 eV and below 5.11 eV", "formation_energy_in_r2scan_ev": 8.08, "bonds_of_the_added_C": "Si at 1.80, Si at 1.80 Å", "atoms_with_most_spin": [{"atom": "C108", "spin": 1.72}], "unpaired_electrons_tried_in_either_method": [0, 2], "starts": {"HSE06": 1, "r²SCAN": 16}, "largest_force_ev_per_angstrom": 0.009, "relaxed_positions_of_atoms_that_moved_over_0.15_angstrom": {"O21": [8.23, 3.57, -0.26], "O34": [10.2, 0.0, 10.54], "O46": [10.6, 4.66, 0.09], "O51": [8.39, 6.1, 4.39], "O57": [10.14, 2.12, 0.75], "O63": [8.42, 8.01, 6.23], "Si84": [9.54, 3.63, 0.7], "Si88": [9.67, 0.71, 0.07]}}, {"charge": "−1", "unpaired_electrons": 1, "carriers": "on or beside the defect", "lowest_of_the_charges_tried_at_fermi_levels": "above 5.11 eV and below 7.33 eV", "formation_energy_in_r2scan_ev": 12.29, "correction_included_in_hse06_ev": 0.42, "bonds_of_the_added_C": "Si at 1.74, Si at 1.74 Å", "atoms_with_most_spin": [{"atom": "C108", "spin": 0.81}], "unpaired_electrons_tried_in_either_method": [1], "starts": {"HSE06": 1, "r²SCAN": 12}, "largest_force_ev_per_angstrom": 0.012, "relaxed_positions_of_atoms_that_moved_over_0.15_angstrom": {"O21": [8.19, 3.58, -0.21], "O34": [10.18, 0.02, 10.51], "O46": [10.52, 4.69, 0.05], "O51": [8.37, 6.22, 4.33], "O57": [10.12, 2.16, 0.71], "O63": [8.41, 8.03, 6.24], "Si88": [9.65, 0.77, 0.06], "C108": [9.24, 4.25, 2.48]}}, {"charge": "−2", "unpaired_electrons": 0, "lowest_of_the_charges_tried_at_fermi_levels": "above 7.33 eV", "formation_energy_in_r2scan_ev": 18.7, "correction_included_in_hse06_ev": 1.71, "bonds_of_the_added_C": "Si at 1.68, Si at 1.68 Å", "unpaired_electrons_tried_in_either_method": [0], "starts": {"HSE06": 1, "r²SCAN": 6}, "largest_force_ev_per_angstrom": 0.025, "relaxed_positions_of_atoms_that_moved_over_0.15_angstrom": {"O21": [8.22, 3.6, -0.21], "O31": [4.28, 5.67, 4.15], "O34": [10.18, -0.01, 10.51], "O43": [6.59, 4.61, 3.43], "O46": [10.53, 4.64, -0.05], "O51": [8.38, 6.25, 4.3], "O57": [10.17, 2.18, 0.67], "O63": [8.4, 8.03, 6.25], "Si84": [9.5, 3.73, 0.93], "Si95": [8.09, 5.29, 2.94], "C108": [9.31, 4.22, 2.53]}}], "notes_on_the_results": {"warnings": ["HSE06 often shares a hole between two O in silica, as at five of our six sites of Al there, where spin resonance finds it on one."]}}